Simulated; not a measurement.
{"formula": "Cs2AgF4", "space_group": "Cmce", "property": "lattice thermal conductivity", "of": {"temperature_K": 600}, "method": {"name": "the phonons' Boltzmann equation with three-phonon, four-phonon and isotope scattering but none by spins, and wave-like tunnelling between branches, on forces from r²SCAN", "program": "The DFT code, phono3py 4.13 and FourPhonon 1.3, with our own scripts for the force constants", "known_error": "In our tests near 300 K, some in PBEsol, crystals that were too anharmonic for this method or had imaginary modes came out at 0.3 to 4 times the measured value."}, "notes": ["The crystal is taken as perfectly ordered, and any mixing of its elements on one kind of site, as in a solid solution, would usually lower the conductivity, and greatly if their masses differ widely.", "The forces are those of the ferromagnetic state that was calculated, at 0 K. Heat that the spins carry is left out, and so is their scattering of phonons. That scattering would lower the lattice's part, above all where the spins are disordered. In our test at 300 K, MnF₂, MnO and MnTe, and NiO and Fe₂O₃ with a U, came out at 0.7 to 1.4 times their measured conductivities, but Cr₂O₃ at 3.4 times.", "Wavevectors q are in the reciprocal axes of the conventional cell.", "The remaining notes are on the crystal's structure and ground state.", "r²SCAN can choose the wrong magnetic order, or give one to a crystal that really has none."], "caution": "Some of these results are doubtful; see the notes after them.", "values": {"conductivity_W_per_m_K": null}, "structure": {"cell": {"a": 14.309, "b": 6.45, "c": 6.45}, "sites": [["Cs", "8d", 0.3571, 0, 0], ["Ag", "4a", 0, 0, 0], ["F", "8d", 0.1491, 0, 0], ["F", "8f", 0, 0.2307, 0.2307]], "relaxed_in": "r²SCAN", "starting_structure": "a calculated one from the Materials Project"}, "ground_state": {"method": "r²SCAN", "program": "dft", "energy_above_hull_meV_per_atom": 0, "magnetic_order": "ferromagnetic", "kind_of_order_is_decided_in_this_method": false}, "notes_on_the_results": {"notes": ["The conductivity isn't settled, since in displacements as large as thermal motion's at 600 K the cubic forces are 42.8% of the harmonic ones, and we trust force constants of the lattice at rest only up to 30%. The fitted force constants give no imaginary phonon.", "Its phonons' widths are on average 27.5% of their frequencies, counting none as over 100%, where we trust this perturbation theory only up to 8%. Without four-phonon scattering, whose calculated rates are unsure once they are so high, the mean width would be 15.2%. The solution itself came to 0.52 W/(m K), as a mean over directions. That and the figures below may be far off, and count as no values. In our tests, crystals that were too anharmonic mostly came out at 0.4 to 0.9 times their measured conductivities, but CuI at 4 times. The force constants were fitted to the forces in 100 randomly displaced supercells, with Born charges found by perturbation theory with PBEsol+U, on the crystal as relaxed in that, with a U of 5 eV on Ag.", "By direction, the solution came to 0.49 W/(m K) along a, 0.54 along b and 0.52 along c.", "The heat capacity is 1.91 MJ/(m³ K). In displacements as large as classical thermal motion's, the cubic forces are 43% of the harmonic ones. The strongest bonds set that figure, which says little of a loosely held atom. Over all the modes, most of which carry little heat, the phonons' widths are on average 27.5% of their frequencies, and would be 15.2% without four-phonon scattering. Four-phonon collisions make 25% of the scattering of those that carry the heat.", "Half of the heat is carried by phonons below 27 cm⁻¹, and nine tenths below 79, in a spectrum that reaches 434 and whose widest gap runs from 217 to 278. Half is carried by free paths of over 7.1 nm, in modes that hold 0.63% of the heat capacity. Half is carried by phonons that are faster than 1.6 km/s, and half by those that live longer than 4.0 ps. These medians follow whichever modes still carry the heat, so more scattering can raise them.", "By frequency, in steps of 20 cm⁻¹ from zero, the shares of the heat are 29, 46, 9, 6, 2, 1, 0, 0, 0 and 2%, with 3% above 200. By branch, counted from the lowest at each wavevector, the first 6 carry 31, 27, 23, 1, 0 and 0%, and the other 36 together 17%.", "These are the 8 modes with the largest shares of the heat on this mesh of 486 wavevectors, each with its number of equivalent wavevectors, its frequency, speed and lifetime, and their joint share: branch 3 at q = (1/3, 1/9, 1/9), ×8, 33 cm⁻¹, 2.7 km/s, 4.1 ps, 3.3%; branch 3 at q = (0, 1/9, 1/9), ×4, 26 cm⁻¹, 3.0 km/s, 6.5 ps, 3.2%; branch 1 at q = (1/3, 1/9, 0), ×4, 15 cm⁻¹, 1.7 km/s, 13 ps, 2.4%; branch 2 at q = (0, 1/9, 0), ×2, 11 cm⁻¹, 1.9 km/s, 22 ps, 2.4%; branch 3 at q = (1/3, 0, 1/9), ×4, 29 cm⁻¹, 3.0 km/s, 4.1 ps, 2.3%; branch 3 at q = (1/3, 1/9, 0), ×4, 30 cm⁻¹, 3.0 km/s, 4.1 ps, 2.3%; branch 3 at q = (1/3, 0, 0), ×2, 27 cm⁻¹, 3.4 km/s, 4.6 ps, 2.3%; branch 1 at q = (1/3, 0, 0), ×2, 9 cm⁻¹, 1.1 km/s, 41 ps, 2.2%. The modes nearest Γ also stand for the longer waves that the mesh misses, so their shares, and those of the lowest frequencies, depend on the mesh. The four-phonon rates are sampled at random, so the lifetime and share of a mode that is scattered mostly that way can be far off.", "It would be 23% higher without four-phonon scattering, the same with one isotope of each element, and the same by relaxation times. Tunnelling between modes gives 41% of it, or 0.21 W/(m K), which is left out of the shares of the heat above. Our own correction for the longest sound waves, which phono3py's mesh samples poorly, gives 9% of the conductivity. In grains of 100 nm, whose walls scatter every phonon, it is 0.48 W/(m K), or 92% as much. That includes 0.21 W/(m K) of tunnelling, which was calculated again with the walls' scattering added to the modes' widths. Of the heat in those grains, tunnelling aside, half is carried below 29 cm⁻¹ and nine tenths below 85, and the lowest three branches carry 78%. With tunnelling, the conductivity within such a grain is 0.46 W/(m K) along a, 0.50 along b and 0.48 along c. Tunnelling isn't calculated again for the mean values without four-phonon scattering and with one isotope of each element, but is held at 0.21 W/(m K).", "By the fitted force constants, the lowest optical mode at Γ is 53 cm⁻¹, with 98% of its kinetic energy on Cs; and the lowest mode of the waves that double the cell, at the zone-boundary point q = (1, 0, 0), is 20 cm⁻¹, moving the atoms mostly along c, with 56% of its kinetic energy on Cs, 27% on Ag and 18% on F. Under 40 cm⁻¹ the fit can be off by tens of cm⁻¹, and can hide a weak instability. A mode can be low because its atoms are heavy, so these shares needn't show which atom is held most loosely.", "At 600 K its phonons are strongly damped. Heat then also shifts their frequencies, which is left out, and can change the value by a third or more.", "A separate calculation of its harmonic spectrum, by frozen waves, found no imaginary mode at its own wavevectors.", "The remaining notes are on the crystal's structure and ground state.", "The magnetic order is undecided, since the lowest states are too close to rank with confidence.", "Without a U, the gap in r²SCAN of a compound with moments on an open d shell can be several times too narrow."]}, "run_times": {"this_property": ["Drawing of randomly displaced supercells: 2 s on 4 vCPUs (AMD EPYC).", "r²SCAN single point, 104 runs (spin-polarised): from 16 s (56 atoms, 6 k-points) to 73 s (70 atoms, 12 k-points) on 16 vCPUs, summing to 51 min.", "PBEsol+U single point, 5 runs (14 atoms, spin-polarised): from 8 s (16 k-points, light settings) to 24 s (128 k-points) on 4 vCPUs (AMD EPYC), summing to 68 s.", "PBEsol+U search for the lowest filling of the orbitals, 2 runs (14 atoms, 15 k-points, spin-polarised, light settings): 7 to 52 s each on 4 vCPUs (AMD EPYC).", "PBEsol+U relaxation (14 atoms, 36 k-points, spin-polarised, 7 steps): 29 s on 4 vCPUs (AMD EPYC).", "PBEsol+U single point with band energies, 3 runs (14 atoms, 128 k-points, spin-polarised): from 15 s (bands at 64 k-points) to 18 s (bands at 42 k-points) on 16 vCPUs (AMD EPYC), summing to 50 s.", "PBEsol+U single point with band energies (14 atoms, 128 k-points, bands at 9 k-points, spin-polarised): 35 s on 4 vCPUs (AMD EPYC).", "PBEsol+U DFPT permittivity and Born charges with their ground state (14 atoms, 75 k-points, further k-points of its own for the field's response, spin-polarised): 38 s on 16 vCPUs (AMD EPYC).", "phono3py and FourPhonon, phonon Boltzmann transport with three-phonon scattering and randomly sampled four-phonon processes, after a fit of force constants to given forces (14 atoms, 486 three-phonon q-points): 4.2 min on 16 vCPUs (AMD EPYC).", "Together these used 15 vCPU-hours."]}}